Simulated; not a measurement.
{"formula": "Sc5NiCu4", "space_group": "P4/mmm", "property": "relaxed structure and formation energy", "method": {"name": "r²SCAN", "program": "dft", "known_error": "On alloys and other crystals with few anions or none in our tests, it missed measured formation enthalpies by 0.05 eV per atom and volumes by 1.5% on average. Its competing phases and elements may have used any of our builds. Put on one zero, their energies agreed within 0.13 meV per atom in nine of ten, but about one magnetic run in fifty ended in another state."}, "notes": ["A learned potential took the relaxation's first steps, and DFT finished it. No distortion of lower symmetry was looked for, except any that an order of spins or orbitals brings, so the crystal may be unstable against one.", "The hull is built from a list of measured and predicted phases of these elements, in the same method. Most of those were relaxed by a learned potential and then loosely by DFT, which in a few left the potential's cell as it was.", "In our tests the cohesive energies of 22 transition metals missed by 0.4 eV per atom on average, and a compound carries its elements' errors in proportion.", "The states at the Fermi level are averaged over about 0.1 eV.", "A label such as Sc1 counts that element's sites, in the structure's order.", "The formation energy is relative to hcp Sc (ferromagnetic in r²SCAN, unlike the real metal; the moments lower that metal by about 40 meV per Sc atom), ferromagnetic fcc Ni and fcc Cu.", "Our list of phases has no other structure of this formula, so none was compared."], "values": {"formation_energy_eV_per_atom": -0.308, "energy_above_hull_meV_per_atom": 2, "cohesive_energy_eV_per_atom": 4.34, "band_gap_eV": 0.0, "states_at_fermi_level_per_eV_per_atom": 0.62, "unenhanced_sommerfeld_coefficient_mJ_per_K2_per_mol_of_atoms": 1.47, "density_g_per_cm3": 5.35, "volume_Å3_per_atom": 16.68, "magnetic_order": "none", "dimensions_of_bonding": 3, "is_polar": false, "nearest_neighbours_Å": {"Sc–Ni": 2.74, "Sc–Cu": 2.79}, "neighbours": {"Sc1": "8 Cu at 2.79 Å and 6 Sc (4 at 3.22 and 2 at 3.26 Å)", "Sc2": "8 Cu (4 at 2.80 and 4 at 2.81 Å) and 6 Sc (4 at 3.22, 1 at 3.26 and 1 at 3.27 Å)", "Sc3": "4 Ni at 2.74 Å, 4 Cu at 2.80 Å and 6 Sc (1 at 3.07, 4 at 3.22 and 1 at 3.27 Å)", "Ni": "8 Sc at 2.74 Å, 2 Cu at 3.16 Å and 4 Ni at 3.22 Å", "Cu1": "8 Sc (4 at 2.79 and 4 at 2.81 Å) and 6 Cu (5 at 3.22 and 1 at 3.29 Å)", "Cu2": "8 Sc at 2.80 Å, 1 Ni at 3.16 Å and 5 Cu (4 at 3.22 and 1 at 3.29 Å)"}, "lowest_mixture_of_other_formulas": [{"formula": "ScCu", "space_group": "Pm-3m", "share_of_atoms": 0.7, "formation_energy_eV_per_atom": -0.27, "structure_is_from": "the Materials Project"}, {"formula": "Sc3Ni2Cu", "space_group": "P4/mmm", "share_of_atoms": 0.3, "formation_energy_eV_per_atom": -0.402, "structure_is_from": "Alexandria"}], "energy_above_that_mixture_meV_per_atom": 2}, "structure": {"cell": {"a": 3.216, "c": 16.119}, "sites": [["Sc", "1a", 0, 0, 0], ["Sc", "2g", 0, 0, 0.202], ["Sc", "2g", 0, 0, 0.4047], ["Ni", "1d", 0.5, 0.5, 0.5], ["Cu", "2h", 0.5, 0.5, 0.0998], ["Cu", "2h", 0.5, 0.5, 0.3037]], "relaxed_in": "r²SCAN", "before_relaxation": {"source": "a calculated one from the Open Quantum Materials Database", "space_group": "P4/mmm", "cell": {"a": 3.224, "c": 16.229}, "sites": [["Sc", "1a", 0, 0, 0], ["Sc", "2g", 0, 0, 0.2025], ["Sc", "2g", 0, 0, 0.4049], ["Ni", "1d", 0.5, 0.5, 0.5], ["Cu", "2h", 0.5, 0.5, 0.1006], ["Cu", "2h", 0.5, 0.5, 0.3032]]}}, "notes_on_the_results": {"notes": ["The relaxed crystal is itself among the listed phases, one from OQMD.", "No lower state came from starting with parallel or opposed spins."]}, "run_times": {"relaxation_and_ground_state": ["The learned potential PET-OMat, first guess at the structure, which DFT may not use (10 atoms): 10 s on 4 vCPUs (AMD EPYC).", "r²SCAN single point, 6 runs (10 atoms): from 10 s (256 k-points, light settings) to 19 s (512 k-points) on 4 vCPUs (AMD EPYC), summing to 99 s.", "r²SCAN single point, 4 runs (20 atoms, 128 k-points, spin-polarised, light settings): 15 to 21 s each on 16 vCPUs (AMD EPYC), summing to 70 s.", "r²SCAN relaxation (10 atoms, 256 k-points, 4 steps): 11 s on 16 vCPUs (AMD EPYC).", "r²SCAN single point with band energies (10 atoms, 288 k-points, bands at 145 k-points): 13 s on 16 vCPUs (AMD EPYC).", "Together these used 32 vCPU-minutes."]}}